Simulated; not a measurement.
{"formula": "ScMgPd2Al2", "space_group": "P-3m1", "property": "electric field gradients and quadrupole couplings", "method": {"name": "r²SCAN", "program": "our DFT code", "known_error": "In our tests on 74 crystals, 83 quadrupole couplings of various elements lay typically 10% from the measured ones, and within 25% four times in five, though small ones can be far off."}, "notes": ["The gradients are for atoms at rest. Vzz is the tensor's principal value of largest size. A coupling is the size of eQVzz/h, for the isotope's tabulated quadrupole moment Q (Stone, IAEA, INDC(NDS)-0833, 2021).", "The gradient at Pd is what is left of large parts that cancel. In our repeats of gradients over 0.3 × 10²¹ V/m² that passed our other checks, our DFT code's and VASP's sizes differed by over a quarter at 3 of 36 sites of Pd and 12 of 55 of Pt."], "caution": "Some of these results are doubtful; see the notes after them.", "structure": {"cell": {"a": 4.409, "c": 5.989}, "sites": [["Sc", "1a", 0, 0, 0], ["Mg", "1b", 0, 0, 0.5], ["Pd", "2d", "1/3", "2/3", 0.2622], ["Al", "2d", "1/3", "2/3", 0.7312]], "relaxed_in": "r²SCAN", "starting_structure": "a calculated one from the Alexandria database"}, "values": {"sites": {"Sc": {"Vzz_1e21_V_per_m2": -1.71, "asymmetry": 0.0, "isotope": "45Sc", "quadrupole_coupling_size_MHz": 9.08, "highest_NQR_line_MHz": 1.95}, "Mg": {"Vzz_1e21_V_per_m2": -0.57, "asymmetry": 0.0, "isotope": "25Mg", "quadrupole_coupling_size_MHz": 2.76, "highest_NQR_line_MHz": 0.828}, "Pd": {"Vzz_1e21_V_per_m2": 8.16, "asymmetry": 0.0, "isotope": "105Pd", "quadrupole_coupling_size_MHz": 130, "highest_NQR_line_MHz": 39.1}, "Al": {"Vzz_1e21_V_per_m2": 3.7, "asymmetry": 0.0, "Vzz_axis": "along c (towards a neighbouring Pd)", "isotope": "27Al", "quadrupole_coupling_size_MHz": 13.1, "highest_NQR_line_MHz": 3.94}}}, "ground_state": {"method": "r²SCAN", "program": "our DFT code", "energy_above_hull_meV_per_atom": 82, "magnetic_order": "none"}, "notes_on_the_results": {"notes": ["By Löwdin's projections, Al's p orbital along the axis of Vzz holds 0.73 electrons, and the two across it 0.96 each on average. These counts move charge from anions to cations, so they compare only between sites with like neighbours, and to about 0.03 electron. In our tests such counts followed large changes of a gradient, but not always those of about 10%.", "At Sc, Mg and Pd, a coarser mesh of k-points may change the gradient by up to a quarter, or by 0.04 × 10²¹ V/m² where it is small."]}, "run_times": {"this_property": ["Our DFT code, r²SCAN single point with electric field gradients (6 atoms, 4,500 k-points): 11 s on 16 vCPUs (AMD EPYC).", "Our DFT code, r²SCAN single point with electric field gradients (6 atoms, 2,304 k-points): 17 s on 4 vCPUs (AMD EPYC).", "Our DFT code, r²SCAN single point (6 atoms, 972 k-points): 22 s on 4 vCPUs (Intel Xeon).", "Together these used 5.5 vCPU-minutes."]}}